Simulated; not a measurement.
{"formula": "BaTiO3", "space_group": "R3m", "property": "barrier to an ion's migration", "of": {"ion": "O", "charge": -2, "mechanism": "vacancy", "path": "the easiest"}, "method": {"name": "HSE06 in a supercell, on paths from nudged elastic bands in the learned potential PET-MAD", "program": "The DFT code, with UPET 0.3.1 and ASE 3.30 for the paths", "known_error": "In our tests on 21 barriers of charged defects in insulators, nearly all of them vacancies, HSE06 missed the measured one by 0.16 eV on average and was too low in 17, where r²SCAN missed by 0.13 eV."}, "notes": ["The barrier is the least energy, above the lowest form of one isolated vacancy, at which the hops that were found join into an endless path. The energy to make the vacancy, its binding to other defects, and zero-point motion are left out.", "The supercell has 45 atoms and repeats every 9.0 Å, with the crystal's lattice held. The vacancy is made by removing O²⁻, against a uniform background charge, so no polaron goes with it. The lattice is r²SCAN's, and HSE06's own could give another barrier. The potential has no notion of charge, so its own energies may be those of another charge.", "The potential's own values come from structures that the learned potential PET-MAD relaxed and DFT didn't. The potential was trained on r²SCAN, and has no notion of charge.", "HSE06 samples the supercell's whole zone with one special k-point.", "Fixed settings of the search for hops, unless a run says otherwise: BFGS relaxes the defect's forms to 0.015 eV/Å or for 150 steps, whichever comes first. A band starts with 5 to 9 images between its ends, and has springs of 1 eV/Å² and the improved tangent. FIRE moves it to 0.3 eV/Å or for 25 steps, and then, with its top image climbing and looser limits for the others, to 0.04 eV/Å or for 80 steps. A band that passes a resting place is split there. A top image that hasn't settled is then moved on its own, by BFGS. A hop is given up if its ends relax to other places, if over 0.12 eV/Å is left on its top image, or if an atom jumps over 2.2 Å between images. In a larger cell BFGS relaxes each form and saddle to 0.01 eV/Å or for 110 steps, with a saddle kept from moving along its band. Any band still running 120 minutes into the search is stopped, and so is any relaxation at 180 minutes.", "Fixed settings of DFT's correction of a hop: it takes up to 10 quasi-Newton steps, which start from the potential's force constants and move no atom over 0.2 Å. They end once the next is predicted to change the energy by under 0.02 eV, or 0.06 after the last that is allowed, and that change is added. A saddle whose first forces reach 0.15 eV/Å (rms) is also tested by a step off it, if any step is left. HSE06 takes its own such steps after the semilocal functional's, from that one's geometry and force constants wherever it has settled the cell.", "The remaining notes are on the crystal's structure and ground state.", "The gap in r²SCAN is typically 20 to 30% too narrow, by our tests."], "caution": "Some of these results are doubtful; see the notes after them.", "values": {"barrier_eV": 0.47, "path_crosses_the_crystal": "in all three directions", "hops_calculated_in_DFT": [{"between": "two O sites", "length_Å": 2.89, "direction": "along a", "saddle_above_the_lowest_form_eV": 0.37}, {"between": "two O sites", "length_Å": 2.85, "direction": "along ⟨1 −1 2⟩", "saddle_above_the_lowest_form_eV": 0.47}, {"between": "two O sites", "length_Å": 2.79, "direction": "along a", "saddle_above_the_lowest_form_eV": 0.61}], "neighbours_of_the_moving_ion": {"at_the_limiting_saddle": "1 Ti at 1.73 Å and 2 Ba at 2.51 Å", "nearest_other_atom_there": "O at 2.62 Å", "nearest_Ti_there_had_they_not_moved": "1.48 Å", "nearest_Ti_when_it_is_on_its_lattice_site": "2 at 1.87 to 2.16 Å"}, "by_the_learned_potential_alone": {"barrier_without_size_correction_eV": 0.82, "energies_along_the_limiting_hop_without_size_correction_eV": [0.0, 0.26, 0.67, 0.82, 0.56, 0.17, 0.02], "limiting_hop_bows_by_Å": 0.0}}, "structure": {"cell": {"a": 5.68, "c": 6.994}, "sites": [["Ba", "3a", 0, 0, 0], ["Ti", "3a", 0, 0, 0.4866], ["O", "9b", 0.1635, 0.8365, 0.3496]], "relaxed_in": "r²SCAN", "starting_structure": "a measured one from the Crystallography Open Database"}, "ground_state": {"method": "r²SCAN", "program": "dft", "energy_above_hull_meV_per_atom": 0, "magnetic_order": "none"}, "notes_on_the_results": {"notes": ["The barrier isn't corrected for the strain between the defect and its periodic copies, which is often worth 0.1 eV. The potential's correction, from a cell of 315 atoms (16.6 Å), wasn't applied, since the potential is too far from HSE06 here. By a sum over point charges, the charge's interaction with its copies makes the barrier too high by about 0.9 eV divided by the static permittivity, which wasn't calculated.", "For comparison, r²SCAN by the DFT code puts the limiting saddle 0.60 eV above the same form of the vacancy, in the same supercell, where HSE06 has 0.47.", "On the vacancy as r²SCAN had relaxed it, HSE06 found forces of 0.24 eV/Å (rms), and took 6 steps, which moved atoms by up to 0.05 Å. On the saddle as r²SCAN had relaxed it, HSE06 found forces of 0.19 eV/Å (rms), and took 6 steps, which moved atoms by up to 0.11 Å.", "In the supercell the potential has 0.82 eV for the saddle that limits its own easiest path, and on the same structures, with no atom moved, a second potential, PET-OMat, has 0.69 eV.", "The search follows a limited number of forms and hops, and can miss a lower path. Of 5 candidate hops, 3 were followed to a saddle."]}, "run_times": {"this_property": ["HSE06 single point, 25 runs: from 7 s (5 atoms, 108 k-points) to 67 s (44 atoms, 1 k-point, charged cell) on 16 vCPUs (AMD EPYC), summing to 19 min.", "r²SCAN single point, 41 runs: from 2 s (5 atoms, 108 k-points) to 19 s (44 atoms, 1 k-point, charged cell) on 4 vCPUs (AMD EPYC), summing to 9.9 min.", "The learned potential PET-MAD, relaxations and nudged elastic bands for a vacancy's hops (44 atoms, at least 3 paths, minima and saddles relaxed again with 314 atoms): 4.6 min on 16 vCPUs (AMD EPYC).", "The learned potential PET-MAD, finite-difference Hessian to precondition DFT's steps, 4 runs (44 atoms): 27 to 32 s each on 4 vCPUs, summing to 1.9 min.", "Together these used 7.0 vCPU-hours."]}}